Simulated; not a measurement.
{"formula": "C15H13Br3N2O3", "space_group": "P-1", "property": "relaxed structure and formation energy", "method": {"name": "r²SCAN+rVV10", "program": "dft", "known_error": "On molecular and organic crystals with hydrogen in our tests, none with a Hubbard U, it put 14 formation energies 0.1 eV per atom below their measured enthalpies, and made volumes 5% too small, on average. Its competing phases and elements may have used any of our builds. Put on one zero, their energies agreed within 0.13 meV per atom in nine of ten, but about one magnetic run in fifty ended in another state."}, "notes": ["DFT took every step of the relaxation. No distortion of lower symmetry was looked for, except any that an order of spins or orbitals brings, so the crystal may be unstable against one.", "The hull is built from a list of measured and predicted phases of these elements, in the same method. Most of those were relaxed by a learned potential and then loosely by DFT, which in a few left the potential's cell as it was.", "The formation energy leaves out zero-point energy, which matters with so much hydrogen, and in our tests those of compounds rich in N–H bonds lay 0.06 to 0.19 eV per atom below their measured enthalpies.", "The cohesive energy is relative to free atoms, and not to free molecules.", "An organic compound can lie far above the hull and still keep, since its bonds change only over high barriers.", "The groups are judged by their atoms' distances, and leave out bonds to metals.", "A label such as C1 counts that element's sites, in the structure's order.", "The formation energy is relative to graphite, H₂ molecules, O₂ molecules, N₂ molecules and solid Br₂.", "Our list of phases has no other structure of this formula, so none was compared.", "In a crystal of molecules, the gap in r²SCAN+rVV10 was typically 35 to 45% narrower than by G₀W₀ in our tests."], "structure": {"cell": {"a": 8.869, "b": 8.867, "c": 11.519, "alpha": 96.07, "beta": 112.01, "gamma": 99.96}, "sites": [["C", "2i", 0.0409, 0.0735, 0.2157], ["C", "2i", 0.0551, 0.5826, 0.2351], ["C", "2i", 0.0578, 0.1667, 0.1301], ["C", "2i", 0.0813, 0.3907, 0.4163], ["C", "2i", 0.0985, 0.2943, 0.512], ["C", "2i", 0.0793, 0.6021, 0.6714], ["C", "2i", 0.087, 0.5015, 0.7581], ["C", "2i", 0.1816, 0.9651, 0.4131], ["C", "2i", 0.1852, 0.0562, 0.3132], ["C", "2i", 0.2107, 0.5706, 0.3201], ["C", "2i", 0.2252, 0.4788, 0.4115], ["C", "2i", 0.213, 0.2414, 0.1374], ["C", "2i", 0.3427, 0.1307, 0.3223], ["C", "2i", 0.356, 0.2219, 0.2342], ["C", "2i", 0.405, 0.0561, 0.843], ["H", "2i", 0.0448, 0.6564, 0.1648], ["H", "2i", 0.0842, 0.1129, 0.665], ["H", "2i", 0.0828, 0.9808, 0.7929], ["H", "2i", 0.223, 0.2977, 0.5829], ["H", "2i", 0.1858, 0.7465, 0.6014], ["H", "2i", 0.2224, 0.3148, 0.0698], ["H", "2i", 0.3092, 0.0287, 0.6546], ["H", "2i", 0.3465, 0.4716, 0.4792], ["H", "2i", 0.4124, 0.144, 0.92], ["H", "2i", 0.3568, 0.9401, 0.8566], ["H", "2i", 0.4526, 0.1154, 0.3988], ["H", "2i", 0.4781, 0.2797, 0.2412], ["H", "2i", 0.4699, 0.9378, 0.1545], ["O", "2i", 0.2202, 0.6851, 0.6723], ["O", "2i", 0.2977, 0.0898, 0.7257], ["O", "2i", 0.3102, 0.9652, 0.5052], ["N", "2i", 0.0303, 0.8797, 0.4005], ["N", "2i", 0.0357, 0.7916, 0.4897], ["Br", "2i", 0.1383, 0.8055, 0.9999], ["Br", "2i", 0.2998, 0.4784, 0.8672], ["Br", "2i", 0.4053, 0.6807, 0.3064]], "relaxed_in": "r²SCAN+rVV10", "before_relaxation": {"source": "a measured one from the Crystallography Open Database", "space_group": "P-1", "cell": {"a": 8.9, "b": 9.366, "c": 11.392, "alpha": 95.04, "beta": 111.05, "gamma": 99.58}, "sites": [["C", "2i", 0.0482, 0.0788, 0.2193], ["C", "2i", 0.0505, 0.5671, 0.2367], ["C", "2i", 0.0627, 0.1659, 0.1308], ["C", "2i", 0.0672, 0.3813, 0.415], ["C", "2i", 0.0795, 0.2865, 0.5117], ["C", "2i", 0.0863, 0.6113, 0.6748], ["C", "2i", 0.0904, 0.514, 0.7607], ["C", "2i", 0.1888, 0.9753, 0.4182], ["C", "2i", 0.1899, 0.0626, 0.3148], ["C", "2i", 0.2002, 0.5569, 0.3238], ["C", "2i", 0.2101, 0.4668, 0.4144], ["C", "2i", 0.2122, 0.2346, 0.1343], ["C", "2i", 0.3427, 0.131, 0.32], ["C", "2i", 0.3532, 0.2173, 0.2295], ["C", "2i", 0.4053, 0.093, 0.8563], ["H", "2i", 0.045, 0.6288, 0.1764], ["H", "2i", 0.054, 0.117, 0.659], ["H", "2i", 0.055, 0.9679, 0.7853], ["H", "2i", 0.1807, 0.2877, 0.5755], ["H", "2i", 0.2109, 0.7454, 0.6269], ["H", "2i", 0.2189, 0.2923, 0.0732], ["H", "2i", 0.3114, 0.0612, 0.6808], ["H", "2i", 0.3121, 0.4632, 0.4749], ["H", "2i", 0.3654, 0.1178, 0.9216], ["H", "2i", 0.4252, 0.9955, 0.858], ["H", "2i", 0.438, 0.1191, 0.384], ["H", "2i", 0.4558, 0.2639, 0.233], ["H", "2i", 0.4939, 0.8389, 0.1291], ["O", "2i", 0.2292, 0.6906, 0.6804], ["O", "2i", 0.2876, 0.1, 0.7372], ["O", "2i", 0.312, 0.9855, 0.514], ["N", "2i", 0.0447, 0.8828, 0.4009], ["N", "2i", 0.0505, 0.7973, 0.4931], ["Br", "2i", 0.131, 0.811, 0.9999], ["Br", "2i", 0.2967, 0.4943, 0.8764], ["Br", "2i", 0.3949, 0.6683, 0.3192]]}}, "values": {"formation_energy_eV_per_atom": -0.147, "energy_above_hull_meV_per_atom": 317, "cohesive_energy_eV_per_atom": 4.83, "band_gap_eV": 2.26, "gap_is_direct": false, "least_direct_gap_eV": 2.31, "density_g_per_cm3": 2.08, "volume_Å3_per_atom": 11.29, "magnetic_order": "none", "covalent_groups_of_non_metals_per_formula_unit": {"C14H9Br3N2O2": 1, "CH4O": 1}, "dimensions_of_bonding": 0, "is_polar": false, "nearest_neighbours_Å": {"H–O": 0.98, "H–N": 1.03, "C–H": 1.08, "C–O": 1.23, "C–N": 1.29, "C–C": 1.38, "C–Br": 1.9}, "neighbours": {"C1, C2, C11, C12, C13 and C14": "1 H at 1.08 Å and 2 C at 1.38 to 1.40 Å (C–C–C 119 to 120°)", "C3, C7 and C10": "2 C at 1.38 to 1.40 Å (121 to 122° apart) and 1 Br at 1.90 Å", "C4 and C9": "3 C at 1.40 to 1.48 Å", "C5": "1 H at 1.09 Å, 1 N at 1.29 Å and 1 C at 1.44 Å (N–C–C 118°)", "C6": "1 O at 1.33 Å and 2 C at 1.40 and 1.42 Å", "C8": "1 O at 1.23 Å, 1 N at 1.37 Å and 1 C at 1.48 Å", "C15": "3 H at 1.09 Å and 1 O at 1.43 Å", "H1, H3, H4, H6, H8, H9, H10, H11, H12 and H13": "1 C at 1.08 to 1.09 Å", "H2": "1 N at 1.03 Å, facing 1 O at 1.81 Å (N–H···O 158°)", "H5": "1 O at 1.01 Å, facing 1 N at 1.61 Å (O–H···N 148°)", "H7": "1 O at 0.98 Å, facing 1 O at 1.76 Å (O–H···O 163°)", "O1 and O2": "1 H at 0.98 to 1.01 Å and 1 C at 1.33 to 1.43 Å", "O3": "1 C at 1.23 Å", "N1": "1 H at 1.03 Å, 1 N at 1.35 Å and 1 C at 1.37 Å (N–N–C 115°)", "N2": "1 C at 1.29 Å and 1 N at 1.35 Å (C–N–N 121°)", "Br1, Br2 and Br3": "1 C at 1.90 Å"}, "lowest_mixture_of_other_formulas": [{"formula": "C", "share_of_atoms": 0.403}, {"formula": "NH4Br", "space_group": "P-43m", "share_of_atoms": 0.333, "formation_energy_eV_per_atom": -0.6, "structure_is_from": "the Materials Project"}, {"formula": "(H3O)Br·2H2O", "space_group": "Cc", "share_of_atoms": 0.153, "formation_energy_eV_per_atom": -0.978, "structure_is_from": "the Materials Project"}, {"formula": "(H3O)Br", "space_group": "R3m", "share_of_atoms": 0.069, "formation_energy_eV_per_atom": -0.827, "structure_is_from": "the Materials Project"}, {"formula": "CO2", "space_group": "Pa-3", "share_of_atoms": 0.042, "formation_energy_eV_per_atom": -1.384, "structure_is_from": "the Materials Project"}], "energy_above_that_mixture_meV_per_atom": 317}, "measured": ["The calculation began from the structure of COD 2221499 (Wei et al., Acta Crystallographica E, 2009, doi:10.1107/S1600536809007466)."], "notes_on_the_results": {"notes": ["Its volume ends 6% smaller than in the measured structure from which it began. The calculation leaves out thermal and zero-point expansion.", "The strongest bonds, judged by their lengths, form separate C₁₄H₉O₂N₂Br₃ and CH₄O groups, and the shortest contact between those is H–O at 1.76 Å. Between atoms other than H it is O–O at 2.71 Å.", "Started from a learned potential's guess instead, DFT ends with 14 of the 72 atoms over 0.15 Å from the places that are given, by up to 1.24 Å for H, in a cell that is strained by up to 2%. That is 12 meV higher for all 72 atoms together, though on another k-mesh.", "No moments survive from a start with parallel spins.", "The band gap is indirect, from the zone-boundary point k = (0.5, 0, 0) to the zone-boundary point k = (0, 0.5, −0.5). The least direct gap lies at a point near k = (−0.51, 0.06, 0.39). Here k is in the reciprocal axes of the conventional cell."]}, "run_times": {"relaxation_and_ground_state": ["The learned potential PET-MAD, first guess at the structure, which DFT may not use (72 atoms): 65 s on 4 vCPUs (AMD EPYC).", "r²SCAN+rVV10 single point, 2 runs (72 atoms, 12 k-points, spin-polarised): 19 to 26 s each on 16 vCPUs (Intel Xeon).", "r²SCAN+rVV10 relaxation, 7 runs (72 atoms): from 11 s (12 k-points, 2 steps) to 64 s (12 k-points, 13 steps) on 16 vCPUs (Intel Xeon), summing to 4.8 min.", "r²SCAN+rVV10 single point with band energies, 3 runs (72 atoms, 12 k-points): from 20 s (bands at 67 k-points) to 43 s (bands at 96 k-points) on 16 vCPUs, summing to 86 s.", "Together these used 1.9 vCPU-hours."]}}